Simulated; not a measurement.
{"formula": "LaNi", "space_group": "Cmcm", "property": "relaxed structure and ground state", "method": {"name": "r²SCAN0", "program": "dft", "in_general": "The crystal is relaxed with density functional theory in a plane-wave PAW code, using r²SCAN0, a hybrid of r²SCAN with a quarter of exact exchange, with spin. DFT starts from a learned potential's guess (PET-MAD or PET-OMat) where that lies near the starting structure, and from the starting structure too where the guess goes far. A few collinear magnetic orders are tried wherever a moment survives, and the relaxation keeps the starting symmetry unless such an order lowers it. All this is at 0 K, for perfectly ordered crystals, without zero-point energy, spin–orbit coupling, a Hubbard U or long-range dispersion forces. Here r²SCAN relaxes each crystal first and searches its magnetic orders. r²SCAN0 then relaxes it again on a coarser k-mesh, and its energy is corrected to the usual mesh by the change that r²SCAN shows between the two. In HSE06, where we tested it, that leaves an error of about 2 meV per atom in an insulator, and up to 20 in a metal. Where both functionals give a crystal no moments and a gap of over 0.15 eV, and r²SCAN shows that the coarser mesh displaces its structure, that is corrected in the same way.", "caveats": ["Elemental Ni's magnetic order and energy are in doubt, since its d orbitals have several states. In our tests in HSE06, a ferromagnet of lower symmetry lay 0.05 eV per atom below the cubic one that was compared."]}, "notes": ["r²SCAN0 began from r²SCAN's result, and ran on a coarser k-mesh. Its energy is corrected to the usual mesh by the change that r²SCAN shows between the two, which in a metal leaves it uncertain by 5 to 20 meV per atom.", "Elemental Ni's magnetic order and energy are in doubt, since its d orbitals have several states. In our tests in HSE06, a ferromagnet of lower symmetry lay 0.05 eV per atom below the cubic one that was compared."], "values": {"volume_Å3_per_atom": 22.83, "density_g_per_cm3": 7.19, "formation_energy_eV_per_atom": -0.181, "band_gap_eV": 0.0, "magnetic_order": "none"}, "structure": {"cell": {"a": 3.763, "b": 11.124, "c": 4.363}, "sites": [["La", "4c", 0, 0.1301, 0.25], ["Ni", "4c", 0, 0.4249, 0.25]], "relaxed_in": "r²SCAN0", "starting_structure": "a calculated one from the Materials Project", "before_relaxation": {"space_group": "Cmcm", "cell": {"a": 3.81, "b": 10.904, "c": 4.363}, "sites": [["La", "4c", 0, 0.1335, 0.25], ["Ni", "4c", 0, 0.4272, 0.25]]}}, "notes_on_the_results": {"notes": ["Relaxed LaNi: space group Cmcm, 4 atoms in the primitive cell, 22.83 Å³ per atom, 7.19 g/cm³", "Neighbours: La has 7 Ni (4 at 2.95, 2 at 2.96 and 1 at 3.28 Å) and 8 La (2 at 3.63, 2 at 3.76 and 4 at 3.93 Å). Ni has 2 Ni at 2.75 Å and 7 La (4 at 2.95, 2 at 2.96 and 1 at 3.28 Å).", "Formation energy: −0.181 eV per atom, from double hcp La (space group P6_3/mmc) and fcc Ni (space group Fm-3m, antiferromagnetic in the lowest state that our search found in r²SCAN0, unlike the real metal).", "Magnetism: no moments. No lower state with moments came from a search in r²SCAN, or from a start with high spins in r²SCAN0.", "r²SCAN had relaxed the crystal to 22.74 Å³ per atom.", "Band gap (r²SCAN0): none, so it is a metal."]}, "run_times": {"this_calculation": ["r²SCAN single point, 13 runs: from 6 s (4 atoms, 288 k-points) to 35 s (8 atoms, 192 k-points, spin-polarised, light settings) on 4 vCPUs, summing to 3.7 min.", "r²SCAN relaxation (4 atoms, 400 k-points, 7 steps): 10 s on 4 vCPUs (AMD EPYC 9R45).", "r²SCAN relaxation (4 atoms, 2,352 k-points, 6 steps): 36 s on 16 vCPUs (Intel Xeon).", "r²SCAN0 single point, 3 runs (4 atoms, 288 k-points): from 2.4 min to 7.8 min (spin-polarised) on 16 vCPUs, summing to 15 min.", "r²SCAN0 relaxation (4 atoms, 288 k-points, 8 steps): 5.7 min on 16 vCPUs (AMD EPYC).", "Together these used 5.9 vCPU-hours."]}}